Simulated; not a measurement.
{"film": "amorphous SiO₂", "guest": "Mn", "method": "Plane-wave PAW DFT in our DFT code, at Γ, in fixed periodic cells with one added atom of the guest. Many starts were proposed by a learned potential, and r²SCAN found every structure here, with a cutoff of 330 eV, coarse grids and a held total spin. Energies are single points at those structures, with a free spin and the program's search for lower electronic states, in r²SCAN, r²SCAN+rVV10 and PBEsol at 570 eV, and in HSE06 and DD-PBE0 at 510 eV. (The cutoffs are smooth, and the program's warnings quote their upper ends, 10% higher.) Another method may prefer another site, spin or path than r²SCAN's. DD-PBE0 is PBE0 with 1/ε∞ of exact exchange, here 0.47. A full shell with a wide gap was tested for a magnetic state only in r²SCAN. There is no spin–orbit coupling, and no thermal or zero-point term. A cell's highest filled and lowest empty Kohn–Sham levels are given where they lie at the guest, shifted for its images, which can put them outside the gap.", "cells": "The film is modelled by 6 periodic cells, with no surface, which were chosen from 12 for a low energy, a wide gap and few dangling bonds. First the learned potential PET-MAD-S 1.6 quenched them from the melt at a median rate of about 80 K/ps, with springs to keep hot anions from pairing. r²SCAN, in an earlier build of our DFT code, then aged each by keeping whichever of over 100 local disturbances lowered it, and r²SCAN+rVV10 relaxed it to zero stress. This record uses 4 of them.", "check_against_measurements": "We found no measured energy of solution or charge level to check these against. Ten ions' bonds in silica, two silicate glasses and As₂Se₃ were a mean of 3.7% from those in X-ray absorption, and mostly too long, which missed our mark of 3%. The measured ions have compensating charges nearby, which these lack, and six are in a glass of another composition.", "known_errors": "Cells scatter by a median 0.14 eV, and in 10 trials another seed's first search moved the stablest energy by a mean of 0.15 eV (each about 6% of a typical one), and at worst by 0.65 eV. In cells four times as large, 9 energies at charge +1 moved by a mean of 0.02 eV (about 1%), 16 at +2 by 0.10 eV (2%), and 10 at higher charges by 0.25 eV (5%), and at worst by 0.53 eV. About a tenth of charged sites have a potential that is centred away from the guest, and can be further off. VASP's r²SCAN, at the same structures, differed from 21 energies of solution by a mean of 0.04 eV (1.5%). A search twice as hard found a site over 0.1 eV lower for 16 of 81 charges, and ended that much higher for 3. Real films have rarer and deeper sites, and other defects, than a few small cells do, and their density may differ.", "film_alone": {"atoms_in_a_cell": {"O": 72, "Si": 36}, "density_g_per_cm3": 2.24, "r²SCAN_permittivity_at_Γ_as_a_median_of_three_cells": {"static": 3.82, "optical": 2.14}, "gap_at_Γ_eV": {"r²SCAN": 6.39, "r²SCAN+rVV10": 6.27, "PBEsol": 5.66, "HSE06": 7.5, "DD-PBE0": 10.58}}, "definitions": "An energy of solution is that of moving one atom from its own crystal (Mn started in its antiferromagnetic tetragonal (γ) form, which in r²SCAN and r²SCAN+rVV10 slides to bcc, relaxed in each semilocal method on a dense mesh), or from the vacuum, to the lowest site found in a cell. Any electrons go to or from the middle of that method's gap. A real contact sets another Fermi level, and each eV higher adds the charge × 1 eV, so a negative energy needn't mean that the metal dissolves. A charge is the whole cell's, and needn't be the guest's oxidation state. Its images are corrected by Kumagai and Oba's scheme. Charges from 0 to +3 were tried. A learned potential relaxed over 100 starts in a cell, in its voids and its bonds, and at each charge r²SCAN relaxed the lowest few and some others. In cell 4 r²SCAN also started from low sites found there for Mg. The guest replaces no atom, so a slow reaction with the film could end lower. A charge has values only if r²SCAN leaves no loose electron, hole or spin in the film in at least half of the cells, though the film's own bonds may take up or give a pair of electrons. A level under 0 or over the gap lies in a band. Two of the film's atoms count as bonded up to 0.33 Å over their covalent radii's sum, unless both are Si, Ge, B or P and they share two or more N, O or C neighbours. A bond is listed as broken or made only if their distance also changes by over 0.5 Å, and a metal's contacts with metals, Si or Ge aren't listed.", "stablest_charge_at_mid-gap": {"r²SCAN": "+1", "r²SCAN+rVV10": "+1", "PBEsol": "+2", "HSE06": "+2", "DD-PBE0": "+2"}, "its_mean_energy_of_solution_eV": {"from_its_crystal": {"r²SCAN": 1.94, "r²SCAN+rVV10": 1.83, "PBEsol": 3.21}, "from_the_free_atom": {"r²SCAN": -1.28, "r²SCAN+rVV10": -1.63, "PBEsol": -1.34, "HSE06": -1.32, "DD-PBE0": -2.14}}, "references'_moments_μB": {"the_free_atom": 5.0, "an_atom_of_its_crystal": {"r²SCAN": 3.7, "r²SCAN+rVV10": 3.7, "PBEsol": 0.9}}, "mean_charge_levels_over_the_valence_edge_eV": {"r²SCAN": {"+3/+2": -1.34, "+2/+1": 3.06, "+1/0": 3.56}, "r²SCAN+rVV10": {"+3/+2": -1.33, "+2/+1": 3.05, "+1/0": 3.58}, "PBEsol": {"+3/+2": -1.05, "+2/0": 2.88}, "HSE06": {"+3/+2": -0.91, "+2/+1": 3.98, "+1/0": 4.42}, "DD-PBE0": {"+3/+2": 0.29, "+2/+1": 5.9, "+1/0": 6.62}}, "methods_agree_on": {"the_stablest_charge": false, "the_sign_from_its_crystal": true, "the_sign_from_the_free_atom": true}, "by_charge": {"0": {"mean_from_its_crystal_eV": {"r²SCAN": 2.31, "r²SCAN+rVV10": 2.27, "PBEsol": 3.3}, "mean_from_the_free_atom_eV": {"r²SCAN": -0.91, "r²SCAN+rVV10": -1.18, "PBEsol": -1.25, "HSE06": -0.42, "DD-PBE0": -0.19}, "r²SCAN_lowest_sites": {"cell 1": {"from_its_crystal_eV": 2.4, "film's_bonds_changed": {"broken": {"Si–O": 1}}, "neighbours_Å": "O 1.83, O 2.01, O 2.16, O 2.23", "guest's_Bader_charge_e": 1.5, "cell's_moment_μB": 5.0, "guest's_Hirshfeld_moment_μB": 4.55, "highest_filled_level": {"over_the_film's_valence_edge_eV": 2.79, "share_on_the_guest": 0.06}, "lowest_empty_level": {"over_the_film's_valence_edge_eV": 6.1, "share_on_the_guest": 0.82}}, "cell 3": {"from_its_crystal_eV": 2.36, "film's_bonds_changed": {"broken": {"Si–O": 1}}, "neighbours_Å": "O 1.92, O 2.32, Si 2.47, O 2.58", "guest's_Bader_charge_e": 1.16, "cell's_moment_μB": 5.0, "guest's_Hirshfeld_moment_μB": 4.64, "highest_filled_level": {"over_the_film's_valence_edge_eV": 3.28, "share_on_the_guest": 0.45}, "lowest_empty_level": {"over_the_film's_valence_edge_eV": 5.61, "share_on_the_guest": 0.83}}}}, "+1": {"mean_from_its_crystal_eV": {"r²SCAN": 1.94, "r²SCAN+rVV10": 1.83, "PBEsol": 3.37}, "mean_from_the_free_atom_eV": {"r²SCAN": -1.28, "r²SCAN+rVV10": -1.63, "PBEsol": -1.18, "HSE06": -1.1, "DD-PBE0": -1.53}, "r²SCAN_lowest_sites": {"cell 1": {"from_its_crystal_eV": 1.92, "charge_correction_in_that_eV": 0.45, "film's_bonds_changed": "none", "neighbours_Å": "O 2.21, O 2.34, O 2.35", "guest's_Bader_charge_e": 0.93, "cell's_moment_μB": 6.0, "guest's_Hirshfeld_moment_μB": 5.49, "highest_filled_level": {"over_the_film's_valence_edge_eV": 2.51, "share_on_the_guest": 0.66}, "lowest_empty_level": {"over_the_film's_valence_edge_eV": 4.22, "share_on_the_guest": 0.89}, "atoms_within_3.6_Å_of_the_guest_xyz": "O 1.11 -1.91 0.02; O 1.76 0.93 1.23; O 1.52 -0.29 -1.77; Si 1.90 -1.87 -1.44; O -0.51 2.35 1.86; Si 1.09 2.38 1.73; Si 0.63 -3.00 1.18; O 0.00 1.42 -3.02; Si 1.54 0.96 -2.85; O 0.29 -2.24 2.55"}, "cell 2": {"charge_correction_in_that_eV": 0.46, "film's_bonds_changed": "none", "neighbours_Å": "O 2.23, O 2.32", "guest's_Bader_charge_e": 0.93, "cell's_moment_μB": 6.0, "guest's_Hirshfeld_moment_μB": 5.55, "highest_filled_level": {"over_the_film's_valence_edge_eV": 2.22, "share_on_the_guest": 0.7}, "lowest_empty_level": {"over_the_film's_valence_edge_eV": 4.05, "share_on_the_guest": 0.93}, "atoms_within_3.6_Å_of_the_guest_xyz": "O -1.67 0.89 1.19; O -0.65 0.94 -2.02; O 0.37 2.30 1.26; O -2.45 -0.73 -1.26; O 1.05 2.74 -1.10; Si -0.99 2.12 2.09; Si -2.04 0.17 -2.54; Si -0.02 2.46 -2.28; O 2.16 -1.94 -1.80; Si 1.44 3.19 0.40; Si -3.17 0.31 1.58; O -3.18 -1.23 1.13"}, "cell 3": {"from_its_crystal_eV": 1.89, "charge_correction_in_that_eV": 0.46, "film's_bonds_changed": "none", "neighbours_Å": "O 2.25, O 2.37", "guest's_Bader_charge_e": 0.95, "cell's_moment_μB": 6.0, "guest's_Hirshfeld_moment_μB": 5.52, "highest_filled_level": {"over_the_film's_valence_edge_eV": 2.48, "share_on_the_guest": 0.65}, "lowest_empty_level": {"over_the_film's_valence_edge_eV": 4.14, "share_on_the_guest": 0.92}}, "cell 4": {"charge_correction_in_that_eV": 0.45, "film's_bonds_changed": "none", "neighbours_Å": "O 2.27, O 2.37", "guest's_Bader_charge_e": 0.95, "cell's_moment_μB": 6.0, "guest's_Hirshfeld_moment_μB": 5.61, "highest_filled_level": {"over_the_film's_valence_edge_eV": 1.83, "share_on_the_guest": 0.7}, "lowest_empty_level": {"over_the_film's_valence_edge_eV": 3.85, "share_on_the_guest": 0.95}}}}, "+2": {"mean_from_its_crystal_eV": {"r²SCAN": 2.08, "r²SCAN+rVV10": 1.91, "PBEsol": 3.21}, "mean_from_the_free_atom_eV": {"r²SCAN": -1.14, "r²SCAN+rVV10": -1.54, "PBEsol": -1.34, "HSE06": -1.32, "DD-PBE0": -2.14}, "r²SCAN_lowest_sites": {"cell 1": {"from_its_crystal_eV": 2.23, "charge_correction_in_that_eV": 1.69, "film's_bonds_changed": "none", "neighbours_Å": "O 2.17, O 2.22, O 2.24, O 2.25, O 2.30", "guest's_Bader_charge_e": 1.59, "cell's_moment_μB": 5.0, "guest's_Hirshfeld_moment_μB": 4.67, "lowest_empty_level": {"over_the_film's_valence_edge_eV": 2.41, "share_on_the_guest": 0.9}}, "cell 3": {"from_its_crystal_eV": 2.09, "charge_correction_in_that_eV": 1.68, "film's_bonds_changed": "none", "neighbours_Å": "O 2.05, O 2.11, O 2.13, O 2.20, O 2.45", "guest's_Bader_charge_e": 1.55, "cell's_moment_μB": 5.0, "guest's_Hirshfeld_moment_μB": 4.58, "lowest_empty_level": {"over_the_film's_valence_edge_eV": 2.63, "share_on_the_guest": 0.87}}, "cell 4": {"charge_correction_in_that_eV": 1.69, "film's_bonds_changed": "none", "neighbours_Å": "O 2.05, O 2.10, O 2.11, O 2.28, O 2.47", "guest's_Bader_charge_e": 1.58, "cell's_moment_μB": 5.0, "guest's_Hirshfeld_moment_μB": 4.63, "highest_filled_level": {"over_the_film's_valence_edge_eV": -1.34, "share_on_the_guest": 0.61}, "lowest_empty_level": {"over_the_film's_valence_edge_eV": 2.52, "share_on_the_guest": 0.87}}}}, "+3": {"mean_from_its_crystal_eV": {"r²SCAN": 6.61, "r²SCAN+rVV10": 6.38, "PBEsol": 7.09}, "mean_from_the_free_atom_eV": {"r²SCAN": 3.39, "r²SCAN+rVV10": 2.92, "PBEsol": 2.54, "HSE06": 3.34, "DD-PBE0": 2.86}, "r²SCAN_lowest_sites": {"cell 1": {"from_its_crystal_eV": 7.34, "charge_correction_in_that_eV": 3.84, "film's_bonds_changed": "none", "neighbours_Å": "O 1.90, O 1.92, O 1.96, O 2.01, O 2.17", "guest's_Bader_charge_e": 1.83, "cell's_moment_μB": 4.0, "guest's_Hirshfeld_moment_μB": 3.73, "lowest_empty_level": {"over_the_film's_valence_edge_eV": -1.84, "share_on_the_guest": 0.56}}, "cell 2": {"charge_correction_in_that_eV": 3.28, "film's_bonds_changed": {"broken": {"Si–O": 2}, "made": {"Si–O": 2}}, "neighbours_Å": "O 1.76, O 2.00, O 2.00, O 2.13, O 2.36", "guest's_Bader_charge_e": 1.78, "cell's_moment_μB": 4.0, "guest's_Hirshfeld_moment_μB": 3.74, "lowest_empty_level": {"over_the_film's_valence_edge_eV": -0.98, "share_on_the_guest": 0.55}}, "cell 3": {"from_its_crystal_eV": 7.01, "charge_correction_in_that_eV": 3.69, "film's_bonds_changed": "none", "guest's_Bader_charge_e": 1.84, "cell's_moment_μB": 4.0, "guest's_Hirshfeld_moment_μB": 3.75, "lowest_empty_level": {"over_the_film's_valence_edge_eV": -2.06, "share_on_the_guest": 0.56}}, "cell 4": {"charge_correction_in_that_eV": 3.41, "film's_bonds_changed": {"broken": {"Si–O": 1}, "made": {"Si–O": 1}}, "guest's_Bader_charge_e": 1.8, "cell's_moment_μB": 4.0, "guest's_Hirshfeld_moment_μB": 3.7, "lowest_empty_level": {"over_the_film's_valence_edge_eV": -0.47, "share_on_the_guest": 0.56}}}}}, "run_times": ["the guest's starting places, by geometry alone, 4 runs: 10 to 12 s each on 4 vCPUs (AMD EPYC).", "relaxations with a learned potential, and not DFT, 32 runs (109 atoms): 5 to 30 s each on one shared H100.", "relaxations at each charge, in r²SCAN at the searches' cutoff, in our DFT code, 4 runs (109 atoms): 194 to 244 s each on one H200.", "single points in r²SCAN, then r²SCAN+rVV10, then PBEsol, with the search for lower states, in our DFT code, 20 runs (108 to 109 atoms): 39 to 197 s each on 8 vCPUs (AMD EPYC).", "single points in HSE06, then DD-PBE0, with the search for lower states, in our DFT code, 20 runs (108 to 109 atoms): 13 to 48 s each on one H200.", "relaxations of the film with the guest taken out, in r²SCAN at the searches' cutoff, in our DFT code, 4 runs (108 atoms): 144 to 491 s each on 4 vCPUs (AMD EPYC).", "relaxations at each charge, in r²SCAN at the searches' cutoff, in our DFT code, 5 runs (109 atoms): 162 to 1,155 s each on 4 vCPUs (AMD EPYC, AMD EPYC 9755).", "the free atom in r²SCAN, in our DFT code (1 atoms): 28 s on 8 vCPUs (AMD EPYC).", "the free atom in r²SCAN+rVV10, in our DFT code (1 atoms): 37 s on 8 vCPUs (AMD EPYC).", "the free atom in PBEsol, in our DFT code (1 atoms): 21 s on 8 vCPUs (AMD EPYC).", "the free atom in HSE06, in our DFT code (1 atoms): 31 s on 8 vCPUs (AMD EPYC).", "the free atom in DD-PBE0, in our DFT code (1 atoms): 44 s on 8 vCPUs (AMD EPYC).", "the guest's own crystal, relaxed in r²SCAN, in our DFT code (2 atoms): 22 s on 8 vCPUs (AMD EPYC).", "the guest's own crystal, relaxed in r²SCAN+rVV10, in our DFT code (2 atoms): 30 s on 8 vCPUs (AMD EPYC).", "the guest's own crystal, relaxed in PBEsol, in our DFT code (2 atoms): 14 s on 8 vCPUs (AMD EPYC)."]}